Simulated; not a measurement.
{"formula": "Y4Mg2C", "space_group": "Cmmm", "property": "surface energy and work function", "of": {"face": "(1 1 0)", "terminations": ["half a plane of Mg, with Y at 0.75 Å beneath it as cut", "half a plane of Mg, with Y at 0.82 Å beneath it as cut"]}, "method": {"name": "r²SCAN on a slab", "program": "dft", "known_error": "In our r²SCAN tests, work functions were 0.2 eV too low on average and up to 0.7 (37 faces of 16 crystals), and five elements' mean surface energies within 21% of measurement; compounds' are untested."}, "notes": ["The surface stress is rough: in our test on one face of a metal, it went from 0.8 to 1.9 N/m with the mesh and the thickness.", "The cut leaves half of one plane on each side, and a face that ends in a whole plane can have very different values.", "The cut breaks 20.8 Y–Mg (3.42 to 3.56 Å), 13.0 Y–Y (3.45 to 3.54 Å), 2.6 Mg–Mg (3.32 Å) and 2.6 Y–C (2.49 Å) bonds per nm², for the two new faces together.", "The slab's two sides differ, so its energy and stress are their means, and any pair of numbers is in the order of the terminations.", "The slab is bare and stoichiometric. A learned potential (PET-OMat) chose its cut and starting positions, from which r²SCAN relaxed it, with its middle held. A reconstruction may have been missed, and no other thickness was tried."], "values": {"mean_surface_energy_J_per_m2": 1.12, "work_function_eV": [3.17, 2.97], "mean_tensile_surface_stress_averaged_over_directions_N_per_m": 0.8, "outer_atoms_move_out_from_slab_middle_A": [{"Mg": -0.3}, {"Mg": -0.35}]}, "structure": {"cell": {"a": 4.98, "b": 14.435, "c": 5.033}, "sites": [["Y", "2a", 0, 0, 0], ["Y", "2c", 0.5, 0, 0.5], ["Y", "4i", 0, 0.3342, 0], ["Mg", "4j", 0, 0.1741, 0.5], ["C", "2b", 0.5, 0, 0]], "relaxed_in": "r²SCAN", "starting_structure": "a calculated one from the Open Quantum Materials Database", "slab": {"atoms": 42, "thickness_A": 14.1, "surface_cell": {"a": 7.63, "b": 10.07, "gamma": 90.0}}}, "ground_state": {"method": "r²SCAN", "program": "dft", "energy_above_hull_meV_per_atom": 0, "magnetic_order": "none"}, "notes_on_the_results": {"notes": ["Another cut of this face gives 1.14 J/m², as the mean of its two sides.", "Another cut of this face gives 1.13 J/m²."]}, "run_times": {"this_property": ["The learned potential PET-OMat, first guess at the structure, which DFT may not use (7 atoms): 20 s on 4 vCPUs (AMD EPYC).", "The learned potential PET-OMat, screening and relaxations of candidate slabs, 3 runs (at most 112 atoms): from 37 s (1 face) to 3.0 min (14 faces) on 16 vCPUs (Intel Xeon), summing to 4.5 min.", "r²SCAN relaxation in a fixed cell, 5 runs (cell with vacuum): from 13 s (14 atoms, 64 k-points, 4 steps) to 2.7 min (42 atoms, 20 k-points, 6 steps) on 16 vCPUs, summing to 5.5 min.", "r²SCAN single point, 10 runs: from 8 s (14 atoms, 121 k-points, cell with vacuum) to 66 s (14 atoms, 672 k-points) on 16 vCPUs, summing to 5.6 min.", "Together these used 4.2 vCPU-hours.", "These runs were for 5 cuts of its faces together."]}}